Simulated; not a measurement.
{"formula": "SrNiAuGa2", "space_group": "P4/nmm", "property": "Bader charges", "method": {"name": "r²SCAN, with Bader's analysis of the density", "program": "our DFT code", "known_error": "In our tests on over 100 crystals, our DFT code's and VASP's mean charges of an element differed by 0.01 e in the median, and by about 0.3 e at most, in perchlorates, where our DFT code's match a calculation with all the electrons."}, "notes": ["Sites are numbered by element in the order of the structure's list, and are given only where an element's atoms differ by 0.05 e or more.", "A Bader charge is not an oxidation state: in a salt it's usually smaller, and in an alloy it also counts how the atoms share the space.", "Our own script averages the atoms' charges, and gives any maximum of the density on a bond between two like atoms of a non-metal or metalloid to those atoms.", "Electrons between the atoms, as in an electride, count as an atom's unless the density has a maximum there.", "The values leave out spin–orbit coupling."], "values": {"mean_charges_e": {"Sr": 1.42, "Ni": -0.49, "Au": -1.23, "Ga": 0.15}, "charges_of_unlike_sites_e": {"Ga1": 0.34, "Ga2": -0.03}, "mean_basin_volumes_Å3": {"Sr": 18.2, "Ni": 17.1, "Au": 28.0, "Ga": 17.3}}, "structure": {"origin_choice": 2, "cell": {"a": 4.338, "c": 10.404}, "sites": [["Sr", "2c", 0.25, 0.25, 0.2347], ["Ni", "2a", 0.75, 0.25, 0], ["Au", "2c", 0.25, 0.25, 0.6447], ["Ga", "2b", 0.75, 0.25, 0.5], ["Ga", "2c", 0.25, 0.25, 0.9031]], "relaxed_in": "r²SCAN", "starting_structure": "a calculated one from the Open Quantum Materials Database"}, "ground_state": {"method": "r²SCAN", "program": "our DFT code", "energy_above_hull_meV_per_atom": 68, "magnetic_order": "none"}, "run_times": {"this_property": ["Our DFT code, r²SCAN single point with Bader charges (10 atoms, 432 k-points): 35 s on 4 vCPUs (Intel Xeon)."]}}